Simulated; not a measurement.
{"formula": "Tl2SbCl5", "space_group": "C2", "property": "band gap", "method": {"name": "HSE06, without phonons or spin–orbit coupling, but for the values that name the coupling", "program": "dft", "known_error": "In our tests on 150 semiconductors to which it gave 1 to 4 eV, HSE06 missed the measured gap by 0.3 eV on average, and was up to about 1 eV too narrow in ionic ones."}, "notes": ["HSE06's band edges were sought on its k-mesh, at points where the ground state's bands lie at or near their edges, and where its own levels pointed to a narrower gap. So a place that symmetry doesn't fix is usually taken from those bands, and is only rough.", "The change that spin–orbit coupling makes to the gap is from HSE06 made self-consistent with it.", "In our tests on five halides of Tl or Pb, HSE06's gap with the coupling was 0.4 to 1.0 eV narrower than the measured one.", "Coordinates of k are in the reciprocal axes of the conventional cell."], "values": {"band_gap_eV": 3.02, "gap_type": "indirect", "valence_top_at": "near k = (0.05, 0.47, −0.5)", "conduction_bottom_at": "near k = (0, 0.5, 0)", "least_direct_gap_eV": 3.07, "least_direct_gap_at": "zone-boundary point k = (0.5, 0.5, −0.5)", "band_gap_with_spin_orbit_eV": 2.95, "least_direct_gap_with_spin_orbit_eV": 3.01}, "structure": {"cell": {"a": 12.247, "b": 5.737, "c": 8.77, "beta": 116.36}, "sites": [["Tl", "4c", 0.2189, 0, 0.7205], ["Sb", "2a", 0, 0.9749, 0], ["Cl", "2a", 0, 0.3981, 0], ["Cl", "4c", 0.0411, -0.0061, 0.319], ["Cl", "4c", 0.2377, 0.0023, 0.1094]], "relaxed_in": "r²SCAN+rVV10", "starting_structure": "a calculated one from the Alexandria database"}, "ground_state": {"method": "r²SCAN+rVV10", "program": "dft", "energy_above_hull_meV_per_atom": 73, "band_gap_eV": 2.49, "band_gap_with_spin_orbit_eV": 2.43, "magnetic_order": "none"}, "notes_on_the_results": {"notes": ["The remaining notes are on the crystal's structure and ground state.", "The crystal lies 73 meV per atom above another structure of this formula, one built by analogy with a form of K₂SbCl₅, in space group P2_1/c."]}, "run_times": {"this_property": ["HSE06 single point with band energies, 2 runs (8 atoms): 6 s (15 k-points, bands at 3 k-points) and 18 s (36 k-points, bands at 5 k-points) on 16 vCPUs.", "HSE06+SOC single point with band energies (8 atoms, 15 k-points, bands at 3 k-points): 37 s on 16 vCPUs (AMD EPYC).", "Together these used 16 vCPU-minutes."]}}